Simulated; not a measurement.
{"material": "amorphous Al₄₇Y₂₇Si₂₆ oxynitride with 31% N", "family": "silicate glasses and oxynitrides", "design": {"base": "Al", "second": "Y", "second_percent": 27, "third": "Si", "third_percent": 26, "fourth": null, "fourth_percent": 0, "nitrogen": 31}, "nominal_atomic_percent": {"Al": 19.49, "N": 18.14, "O": 40.38, "Si": 10.78, "Y": 11.2}, "method": "One cell of this glass, which learned potentials quenched from the melt and DFT then relaxed. One cell's values scatter about the glass's. Springs kept the hot anions from pairing. So fast a quench leaves more disorder than a real glass has, and the composition may really crystallise or unmix. VASP then calculated the cells in r²SCAN+rVV10 at one k-point, without spin. A cell counts as relaxed if no force is over 0.15 eV/Å. A learned potential proposes how the ions follow a strain or a field, and directions in which it slides are pinned. That can leave one cell's modulus a fifth too high. The moduli are Voigt's averages, an upper bound. Neighbours are counted within 1.32 times the cation's usual distance to its three nearest anions, and their means are over the cations. The mean bond length averages each kind of bond's median. The formation energy is from the elements' crystals and molecules, whose runs had their own cutoff and k-meshes, with no correction. The electrons' responses are plain r²SCAN's. The spectrum is of independent electrons on a finer mesh, with the empty bands raised by HSE06's shift. Tauc's line is fitted where α is 30,000 to 200,000 per cm, and no gap is given where it ends well below the cells' lowest transitions. The index is at 633 nm, from ε∞ in a finite field, with that spectrum's dispersion.", "check_against_measurements": {"summary": "Against measurements on dense films and bulk glasses of oxides and oxynitrides, this method's mean error, and its root-mean-square error in a change, were: density 1% low and 5% (45 cases); Young's modulus 18% low and 21% (29 cases); index 1% high and 3% (34 cases); dielectric constant κ 3% low and 37% (76 cases); Tauc gap 13% low and 23% (31 cases, and 1 with no value). Over amorphous materials of all sorts, they were 1% high and 2% for 50 bond lengths, and 1% high and 13% for 53 coordination numbers. No formation energy or thermal conductivity was compared.", "properties": {"density": {"bar": "met", "least_change_taken_as_resolved": "12%"}, "Young's modulus": {"bar": "missed, with an error in a change of 21% (23% among films), against a bar of 11% and 64% for predicting no change", "least_change_taken_as_resolved": "26%"}, "refractive index": {"bar": "missed, with an error in a change of 4.1% among films, against a bar of 3.5% and 19% for predicting no change", "least_change_taken_as_resolved": "7%"}, "dielectric constant κ": {"bar": "missed, with an error in a change of 37% (45% among films), against a bar of 15% and 90% for predicting no change", "least_change_taken_as_resolved": "45%"}, "Tauc gap": {"bar": "missed, with an error in a change of 23%, against a bar of 9% and 39% for predicting no change", "least_change_taken_as_resolved": "26%"}, "mean bond length": {"bar": "missed, with an error in a change of 2.7% among films, against a bar of 2% and 22% for predicting no change", "least_change_taken_as_resolved": "4%"}, "mean coordination number": {"bar": "missed, with an error in a change of 13% (15% among films), against a bar of 10% and 69% for predicting no change", "least_change_taken_as_resolved": "17%"}}}, "atoms_in_the_cell": {"Al": 19, "N": 18, "O": 40, "Si": 11, "Y": 11}, "density_g_per_cm3": 3.564, "youngs_modulus_gpa": 139.218, "mean_coordination": 4.61, "mean_bond_length_angstrom": 1.956, "formation_energy_ev_per_atom": -2.682, "static_dielectric_constant": 10.118, "refractive_index": 1.853, "tauc_gap_ev": 4.281, "bulk_modulus_gpa": 110.162, "shear_modulus_gpa": 53.986, "electronic_dielectric_constant": 3.344, "hse06_gap_between_levels_at_gamma_ev": 4.351, "failures": [], "structure_from_the_learned_potential": {"cubic_cell_side_angstrom": 10.811, "positions_angstrom": {"Al": [[9.507, 1.431, 9.274], [8.732, 9.017, 5.08], [1.306, 8.549, 4.517], [9.694, 4.592, 6.966], [3.374, 8.173, 1.862], [1.261, 1.989, 9.513], [9.235, 9.439, 8.156], [6.686, 0.215, 8.528], [6.865, 9.821, 2.486], [7.987, 5.337, 4.065], [6.908, 8.777, 10.323], [4.141, 9.495, 10.031], [4.976, 4.555, 5.086], [7.202, 1.006, 0.404], [5.894, 7.452, 4.141], [4.705, 5.249, 2.547], [0.259, 4.612, 9.369], [0.788, 6.632, 1.058], [4.416, 1.571, 9.662]], "N": [[2.916, 1.619, 0.04], [10.271, 8.055, 1.283], [6.865, 4.039, 1.655], [4.94, 10.765, 9.043], [1.677, 3.273, 1.993], [7.064, 10.068, 0.719], [1.898, 3.811, 9.94], [6.097, 4.473, 9.983], [4.161, 4.133, 1.062], [8.502, 4.922, 8.318], [5.733, 3.04, 5.653], [6.081, 5.588, 3.959], [10.501, 6.019, 10.455], [8.632, 3.559, 3.746], [3.886, 5.54, 6.273], [7.72, 1.491, 9.494], [4.471, 2.605, 8.098], [3.315, 4.976, 3.832]], "O": [[7.192, 7.992, 5.234], [9.47, 3.598, 1.105], [3.9, 8.286, 7.225], [10.615, 1.735, 3.993], [8.913, 10.753, 5.352], [3.746, 0.943, 2.748], [9.264, 8.452, 6.752], [10.411, 2.926, 9.147], [8.745, 6.473, 2.923], [9.808, 0.246, 7.987], [8.342, 9.08, 3.142], [5.259, 8.15, 10.213], [2.51, 8.878, 3.23], [8.171, 1.578, 1.859], [10.096, 8.682, 9.512], [4.396, 6.745, 1.701], [0.533, 4.861, 7.615], [3.254, 6.091, 8.656], [2.15, 7.654, 0.635], [8.759, 5.51, 5.677], [0.013, 0.873, 10.426], [6.35, 0.215, 3.696], [5.608, 1.941, 0.268], [5.765, 6.469, 7.943], [5.558, 8.72, 2.932], [4.143, 0.669, 5.977], [1.415, 0.139, 1.71], [1.715, 6.989, 5.182], [3.642, 9.837, 0.943], [2.483, 9.539, 9.394], [1.487, 9.932, 5.655], [9.816, 2.978, 6.092], [1.165, 5.883, 2.516], [0.643, 4.183, 4.375], [7.507, 9.401, 8.682], [6.56, 1.082, 6.971], [10.361, 8.353, 4.114], [4.225, 7.573, 4.665], [1.638, 1.409, 7.87], [8.023, 7.326, 10.461]], "Si": [[4.233, 6.748, 7.483], [3.158, 6.374, 4.957], [8.232, 3.215, 2.107], [9.454, 7.92, 2.778], [1.729, 4.514, 3.154], [9.659, 7.51, 10.571], [10.153, 3.216, 4.487], [5.046, 1.851, 6.657], [5.7, 3.577, 0.543], [2.981, 0.524, 1.439], [2.675, 3.331, 0.621]], "Y": [[2.677, 4.125, 7.728], [4.546, 6.074, 10.35], [0.968, 9.573, 0.048], [10.804, 1.803, 1.765], [6.769, 3.493, 8.154], [7.476, 1.535, 4.837], [8.235, 5.005, 10.624], [4.262, 10.231, 4.114], [0.049, 0.752, 6.106], [2.946, 10.219, 7.411], [7.739, 6.849, 7.158]]}}, "structure_relaxed_by_dft": {"cubic_cell_side_angstrom": 10.784, "positions_angstrom": {"Al": [[9.468, 1.439, 9.247], [8.732, 9.046, 5.031], [1.328, 8.522, 4.498], [9.654, 4.591, 6.973], [3.601, 8.161, 1.992], [1.247, 1.982, 9.478], [9.254, 9.451, 8.151], [6.693, 0.203, 8.498], [6.79, 9.783, 2.506], [8.004, 5.384, 4.105], [6.889, 8.712, 10.303], [4.158, 9.445, 10.021], [4.941, 4.504, 5.048], [7.141, 0.979, 0.421], [5.848, 7.429, 4.155], [4.928, 5.101, 2.537], [0.27, 4.608, 9.363], [0.878, 6.611, 1.076], [4.421, 1.56, 9.622]], "N": [[2.899, 1.591, 0.012], [10.337, 8.051, 1.291], [6.63, 4.037, 1.799], [4.933, 10.716, 9.01], [1.611, 3.211, 1.957], [6.955, 10.013, 0.739], [1.895, 3.799, 9.898], [6.012, 4.62, 10.02], [4.072, 4.097, 1.05], [8.457, 4.996, 8.306], [5.737, 3.028, 5.665], [6.121, 5.582, 4.055], [10.532, 6.018, 10.451], [8.609, 3.611, 3.742], [3.796, 5.44, 6.219], [7.716, 1.377, 9.522], [4.497, 2.613, 8.099], [3.367, 4.874, 3.771]], "O": [[7.178, 8.043, 5.193], [9.276, 3.586, 1.082], [3.981, 8.212, 7.211], [10.547, 1.743, 3.958], [8.928, 10.766, 5.291], [3.748, 1.008, 2.731], [9.309, 8.517, 6.701], [10.361, 2.942, 9.168], [8.75, 6.473, 2.913], [9.816, 0.282, 7.94], [8.313, 9.059, 3.09], [5.242, 8.056, 10.156], [2.528, 8.872, 3.22], [8.009, 1.6, 1.93], [10.122, 8.686, 9.497], [4.548, 6.661, 1.818], [0.514, 4.855, 7.608], [3.287, 6.004, 8.586], [2.349, 7.525, 0.681], [8.797, 5.565, 5.69], [0.042, 0.851, 10.376], [6.304, 0.159, 3.764], [5.588, 1.97, 0.228], [5.813, 6.244, 7.625], [5.415, 8.714, 2.916], [4.079, 0.715, 5.999], [1.403, 0.172, 1.737], [1.686, 6.928, 5.107], [3.628, 9.824, 0.947], [2.501, 9.449, 9.37], [1.536, 9.901, 5.631], [9.794, 2.994, 6.077], [1.181, 5.816, 2.523], [0.71, 4.118, 4.387], [7.509, 9.319, 8.649], [6.532, 0.953, 6.897], [10.35, 8.385, 4.089], [4.182, 7.496, 4.659], [1.653, 1.479, 7.81], [8.062, 7.333, 10.486]], "Si": [[4.228, 6.642, 7.398], [3.121, 6.277, 4.884], [8.076, 3.247, 2.148], [9.462, 7.916, 2.753], [1.767, 4.438, 3.124], [9.7, 7.501, 10.555], [10.128, 3.234, 4.472], [5.082, 1.823, 6.679], [5.61, 3.6, 0.512], [2.972, 0.547, 1.436], [2.63, 3.286, 0.602]], "Y": [[2.603, 4.017, 7.647], [4.233, 6.083, 10.487], [1.045, 9.544, 0.1], [10.678, 1.78, 1.74], [6.437, 4.032, 7.973], [7.468, 1.535, 4.829], [8.18, 5.024, 10.553], [4.187, 10.3, 4.147], [0.084, 0.769, 6.064], [2.978, 10.135, 7.405], [7.79, 6.964, 7.117]]}}, "run_times": ["melt and quench on the learned potential PET-MAD-S 1.6 (with VASP's single points, to correct its pressure), 6 runs (99 to 101 atoms): 5,257 to 8,368 s each on 4 vCPUs (AMD EPYC).", "r²SCAN+rVV10 relaxation in VASP, 6 runs (99 to 101 atoms): 217 to 813 s each on 16 vCPUs (AMD EPYC, Intel Xeon).", "r²SCAN response to a field in VASP, 4 runs (99 to 101 atoms): 1,253 to 1,791 s each on 16 vCPUs (AMD EPYC).", "r²SCAN+rVV10 force constants in VASP, 4 runs (99 to 101 atoms): 368 to 793 s each on 16 vCPUs (AMD EPYC, Intel Xeon).", "r²SCAN+rVV10 elastic constants in VASP, 6 runs (99 to 101 atoms): 561 to 1,410 s each on 16 vCPUs (AMD EPYC, Intel Xeon).", "HSE06 levels in VASP, 4 runs (99 to 101 atoms): 121 to 255 s each on 16 vCPUs (AMD EPYC, Intel Xeon).", "r²SCAN optical spectrum in VASP, 4 runs (99 to 101 atoms): 521 to 1,066 s each on 16 vCPUs (AMD EPYC, Intel Xeon)."]}